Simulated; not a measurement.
{"material": "amorphous Si₇₄Ti₂₁Ge₅ oxide", "family": "silicate glasses and oxynitrides", "design": {"base": "Si", "second": "Ti", "second_percent": 21, "third": "Ge", "third_percent": 5, "fourth": null, "fourth_percent": 0, "nitrogen": 0}, "nominal_atomic_percent": {"Ge": 1.67, "O": 66.67, "Si": 24.67, "Ti": 7.0}, "method": "One cell of this glass, which learned potentials quenched from the melt and DFT then relaxed. One cell's values scatter about the glass's. Springs kept the hot anions from pairing. So fast a quench leaves more disorder than a real glass has, and the composition may really crystallise or unmix. VASP then calculated the cells in r²SCAN+rVV10 at one k-point, without spin. A cell counts as relaxed if no force is over 0.15 eV/Å. A learned potential proposes how the ions follow a strain or a field, and directions in which it slides are pinned. That can leave one cell's modulus a fifth too high. The moduli are Voigt's averages, an upper bound. Neighbours are counted within 1.32 times the cation's usual distance to its three nearest anions, and their means are over the cations. The mean bond length averages each kind of bond's median. The formation energy is from the elements' crystals and molecules, whose runs had their own cutoff and k-meshes, with no correction. The electrons' responses are plain r²SCAN's. The spectrum is of independent electrons on a finer mesh, with the empty bands raised by HSE06's shift. Tauc's line is fitted where α is 30,000 to 200,000 per cm, and no gap is given where it ends well below the cells' lowest transitions. The index is at 633 nm, from ε∞ in a finite field, with that spectrum's dispersion.", "check_against_measurements": {"summary": "Against measurements on dense films and bulk glasses of oxides and oxynitrides, this method's mean error, and its root-mean-square error in a change, were: density 1% low and 5% (45 cases); Young's modulus 18% low and 21% (29 cases); index 1% high and 3% (34 cases); dielectric constant κ 3% low and 37% (76 cases); Tauc gap 13% low and 23% (31 cases, and 1 with no value). Over amorphous materials of all sorts, they were 1% high and 2% for 50 bond lengths, and 1% high and 13% for 53 coordination numbers. No formation energy or thermal conductivity was compared.", "properties": {"density": {"bar": "met", "least_change_taken_as_resolved": "12%"}, "Young's modulus": {"bar": "missed, with an error in a change of 21% (23% among films), against a bar of 11% and 64% for predicting no change", "least_change_taken_as_resolved": "26%"}, "refractive index": {"bar": "missed, with an error in a change of 4.1% among films, against a bar of 3.5% and 19% for predicting no change", "least_change_taken_as_resolved": "7%"}, "dielectric constant κ": {"bar": "missed, with an error in a change of 37% (45% among films), against a bar of 15% and 90% for predicting no change", "least_change_taken_as_resolved": "57%"}, "Tauc gap": {"bar": "missed, with an error in a change of 23%, against a bar of 9% and 39% for predicting no change", "least_change_taken_as_resolved": "26%"}, "mean bond length": {"bar": "missed, with an error in a change of 2.7% among films, against a bar of 2% and 22% for predicting no change", "least_change_taken_as_resolved": "4%"}, "mean coordination number": {"bar": "missed, with an error in a change of 13% (15% among films), against a bar of 10% and 69% for predicting no change", "least_change_taken_as_resolved": "17%"}}}, "atoms_in_the_cell": {"Ge": 2, "O": 68, "Si": 25, "Ti": 7}, "density_g_per_cm3": 2.667, "youngs_modulus_gpa": 76.359, "mean_coordination": 4.176, "mean_bond_length_angstrom": 1.682, "formation_energy_ev_per_atom": -2.974, "static_dielectric_constant": 5.501, "refractive_index": 1.628, "tauc_gap_ev": 5.378, "bulk_modulus_gpa": 44.011, "shear_modulus_gpa": 31.531, "electronic_dielectric_constant": 2.595, "hse06_gap_between_levels_at_gamma_ev": 5.392, "failures": [], "structure_from_the_learned_potential": {"cubic_cell_side_angstrom": 11.218, "positions_angstrom": {"Ge": [[4.182, 9.517, 6.472], [2.398, 7.014, 6.874]], "O": [[2.979, 0.004, 10.266], [5.281, 1.096, 10.076], [3.385, 7.139, 10.068], [6.514, 3.788, 6.709], [0.092, 1.039, 4.194], [0.989, 9.859, 9.523], [11.131, 8.553, 7.475], [9.731, 10.141, 9.046], [2.559, 1.848, 3.592], [2.498, 4.64, 9.948], [1.279, 7.387, 5.623], [1.835, 1.628, 6.076], [6.972, 2.824, 9.048], [5.79, 7.805, 8.822], [5.983, 7.78, 3.353], [5.079, 5.066, 8.285], [10.06, 5.957, 0.535], [7.891, 1.142, 2.568], [2.976, 3.963, 7.283], [10.753, 8.484, 1.035], [7.238, 8.13, 0.544], [10.662, 7.704, 9.83], [3.906, 11.16, 5.931], [7.057, 5.426, 10.184], [9.403, 10.878, 0.867], [3.684, 8.678, 4.98], [0.828, 10.754, 0.762], [8.708, 5.471, 4.949], [7.174, 6.394, 7.187], [0.829, 1.341, 10.078], [3.778, 6.244, 6.15], [6.761, 10.561, 1.163], [4.222, 2.536, 5.479], [0.473, 9.867, 5.315], [3.612, 5.461, 0.904], [4.115, 3.903, 3.092], [7.129, 3.195, 3.957], [8.857, 2.125, 6.221], [8.434, 3.952, 0.657], [1.713, 4.744, 2.463], [6.591, 5.556, 1.614], [7.249, 10.08, 9.847], [8.757, 4.401, 8.047], [1.298, 6.606, 0.206], [8.752, 7.153, 2.944], [5.647, 5.462, 4.97], [3.128, 8.485, 7.619], [7.711, 1.382, 11.111], [10.587, 10.108, 2.991], [0.705, 3.475, 8.493], [6.971, 0.735, 5.024], [10.995, 5.944, 3.768], [4.97, 9.28, 10.94], [3.659, 1.475, 8.034], [5.754, 8.616, 6.346], [9.319, 10.87, 5.253], [10.496, 3.897, 2.233], [5.969, 3.338, 0.19], [0.677, 3.525, 4.506], [5.248, 1.532, 3.223], [9.824, 1.99, 8.998], [3.531, 6.46, 3.32], [1.537, 6.019, 8.003], [10.867, 3.561, 10.896], [8.005, 8.796, 7.689], [4.556, 10.271, 8.383], [9.947, 7.846, 5.192], [7.893, 0.176, 7.534]], "Si": [[10.713, 10.792, 4.431], [1.957, 4.487, 8.421], [7.983, 0.396, 1.14], [8.275, 0.64, 5.976], [6.697, 7.891, 7.469], [3.399, 1.403, 6.436], [2.681, 5.944, 10.89], [1.275, 2.026, 4.601], [6.555, 9.479, 11.201], [0.065, 8.411, 5.888], [6.457, 2.137, 10.427], [1.374, 11.114, 10.486], [0.344, 4.528, 3.271], [8.201, 10.138, 8.556], [4.124, 0.426, 9.192], [6.981, 4.611, 0.371], [9.98, 4.348, 0.764], [11.166, 2.608, 9.632], [11.012, 7.185, 0.106], [10.706, 10.058, 1.396], [3.27, 5.137, 2.448], [4.051, 2.454, 3.785], [6.816, 1.641, 3.673], [10.92, 9.046, 8.973], [9.585, 6.601, 4.215]], "Ti": [[7.142, 7.213, 2.121], [6.965, 4.985, 8.426], [4.648, 7.205, 4.498], [4.63, 4.566, 6.675], [7.176, 4.536, 5.167], [8.54, 2.682, 7.966], [4.303, 8.53, 9.434]]}}, "structure_relaxed_by_dft": {"cubic_cell_side_angstrom": 11.223, "positions_angstrom": {"Ge": [[4.191, 9.539, 6.484], [2.4, 7.025, 6.884]], "O": [[2.984, 0.006, 10.256], [5.3, 1.089, 10.072], [3.392, 7.127, 10.055], [6.513, 3.8, 6.723], [0.092, 1.045, 4.211], [0.996, 9.85, 9.53], [11.162, 8.544, 7.476], [9.744, 10.141, 9.035], [2.556, 1.856, 3.601], [2.506, 4.634, 9.951], [1.29, 7.381, 5.614], [1.838, 1.65, 6.092], [6.974, 2.843, 9.052], [5.791, 7.814, 8.827], [5.983, 7.8, 3.359], [5.079, 5.061, 8.313], [10.067, 5.951, 0.537], [7.888, 1.147, 2.566], [2.992, 3.96, 7.293], [10.763, 8.487, 1.033], [7.228, 8.121, 0.532], [10.655, 7.7, 9.831], [3.909, 11.181, 5.924], [7.058, 5.428, 10.206], [9.412, 10.881, 0.872], [3.693, 8.683, 4.996], [0.835, 10.758, 0.758], [8.707, 5.489, 4.959], [7.157, 6.389, 7.185], [0.817, 1.327, 10.065], [3.799, 6.259, 6.178], [6.77, 10.56, 1.158], [4.233, 2.547, 5.477], [0.484, 9.873, 5.324], [3.617, 5.471, 0.908], [4.122, 3.907, 3.092], [7.11, 3.196, 3.977], [8.846, 2.121, 6.218], [8.431, 3.954, 0.674], [1.715, 4.748, 2.467], [6.583, 5.559, 1.639], [7.257, 10.083, 9.847], [8.757, 4.423, 8.04], [1.299, 6.606, 0.195], [8.749, 7.165, 2.941], [5.654, 5.478, 4.974], [3.128, 8.498, 7.63], [7.718, 1.383, 11.112], [10.607, 10.112, 2.996], [0.704, 3.473, 8.498], [6.966, 0.726, 5.022], [10.991, 5.947, 3.761], [4.968, 9.295, 10.928], [3.674, 1.482, 8.037], [5.764, 8.625, 6.348], [9.328, 10.871, 5.257], [10.505, 3.892, 2.235], [5.968, 3.336, 0.197], [0.677, 3.539, 4.519], [5.244, 1.526, 3.218], [9.811, 2.0, 8.987], [3.532, 6.456, 3.338], [1.538, 6.013, 8.002], [10.855, 3.547, 10.896], [8.018, 8.781, 7.694], [4.572, 10.276, 8.372], [9.956, 7.858, 5.19], [7.887, 0.153, 7.525]], "Si": [[10.726, 10.796, 4.437], [1.957, 4.484, 8.425], [7.991, 0.397, 1.138], [8.273, 0.629, 5.976], [6.697, 7.893, 7.473], [3.407, 1.419, 6.439], [2.685, 5.943, 10.893], [1.274, 2.037, 4.614], [6.556, 9.48, 11.197], [0.077, 8.41, 5.886], [6.463, 2.141, 10.431], [1.38, 11.113, 10.485], [0.345, 4.532, 3.273], [8.21, 10.13, 8.554], [4.136, 0.425, 9.189], [6.977, 4.613, 0.393], [9.982, 4.342, 0.767], [11.163, 2.6, 9.629], [11.014, 7.185, 0.105], [10.719, 10.062, 1.399], [3.273, 5.138, 2.451], [4.053, 2.457, 3.786], [6.811, 1.638, 3.674], [10.931, 9.039, 8.972], [9.587, 6.613, 4.213]], "Ti": [[7.135, 7.226, 2.126], [6.966, 5.001, 8.447], [4.651, 7.213, 4.501], [4.64, 4.58, 6.691], [7.174, 4.549, 5.173], [8.533, 2.704, 7.954], [4.294, 8.531, 9.434]]}}, "run_times": ["melt and quench on the learned potential PET-MAD-S 1.6 (with VASP's single points, to correct its pressure), 6 runs (99 to 102 atoms): 4,801 to 10,071 s each on 4 vCPUs (AMD EPYC).", "r²SCAN+rVV10 relaxation in VASP, 6 runs (99 to 102 atoms): 444 to 1,312 s each on 16 vCPUs (AMD EPYC).", "r²SCAN response to a field in VASP, 4 runs (99 to 102 atoms): 1,131 to 2,720 s each on 16 vCPUs (AMD EPYC).", "r²SCAN+rVV10 force constants in VASP, 4 runs (99 to 102 atoms): 730 to 1,792 s each on 16 vCPUs (AMD EPYC, Intel Xeon).", "r²SCAN+rVV10 elastic constants in VASP, 6 runs (99 to 102 atoms): 1,457 to 2,369 s each on 16 vCPUs (AMD EPYC, Intel Xeon).", "HSE06 levels in VASP, 4 runs (99 to 102 atoms): 135 to 252 s each on 16 vCPUs (AMD EPYC, Intel Xeon).", "r²SCAN optical spectrum in VASP, 4 runs (99 to 102 atoms): 304 to 848 s each on 16 vCPUs (AMD EPYC).", "r²SCAN response to a field in VASP (again, by damped steps, as the Born charges had missed their sum rule) (99 atoms): 2,558 s on 16 vCPUs (AMD EPYC)."]}